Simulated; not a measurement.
{"formula": "Rb2CaMgBr6", "space_group": "Fm-3m", "property": "Bader charges", "method": {"name": "r²SCAN+rVV10, with Bader's analysis of the density", "program": "our DFT code", "known_error": "In our tests on over 100 crystals, our DFT code's and VASP's mean charges of an element differed by 0.01 e in the median, and by about 0.3 e at most, in perchlorates, where our DFT code's match a calculation with all the electrons."}, "notes": ["A Bader charge is not an oxidation state: in a salt it's usually smaller, and in an alloy it also counts how the atoms share the space.", "Our own script averages the atoms' charges, and gives any maximum of the density on a bond between two like atoms of a non-metal or metalloid to those atoms.", "The remaining notes are on the crystal's structure and ground state.", "The gap of a halide in r²SCAN+rVV10 is typically 25 to 35% too narrow, by our tests."], "structure": {"cell": {"a": 10.905}, "sites": [["Rb", "8c", 0.25, 0.25, 0.25], ["Ca", "4a", 0, 0, 0], ["Mg", "4b", 0.5, 0.5, 0.5], ["Br", "24e", 0.2582, 0, 0]], "relaxed_in": "r²SCAN+rVV10", "starting_structure": "a calculated one from the Alexandria database"}, "values": {"mean_charges_e": {"Rb": 0.88, "Ca": 1.55, "Mg": 1.72, "Br": -0.84}, "mean_basin_volumes_Å3": {"Rb": 31.2, "Ca": 13.0, "Mg": 5.8, "Br": 40.5}}, "ground_state": {"method": "r²SCAN+rVV10", "program": "our DFT code", "energy_above_hull_meV_per_atom": 25, "magnetic_order": "none"}, "run_times": {"this_property": ["Our DFT code, r²SCAN+rVV10 single point with Bader charges (10 atoms, 5×5×5 k-mesh): 16 s on 4 vCPUs (Intel Xeon)."]}}